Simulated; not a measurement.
{"material": "amorphous SiO₂/largely crystalline HfO₂ with an oxide layer of 50% La and 50% Li", "family": "dipole layers between amorphous silica and largely crystalline hafnia", "design": {"dopant": "La", "codopant": "Li", "share": 50}, "added_cations_1e14_per_cm2": {"La": 3.63, "Li": 3.63}, "method": "Learned potentials made this structure. NEP89 quenched the two films, and PET-MAD relaxed them, and then, with every mass set to 25 u, melted the middle of the stack at 5000 K, held it at 3200 K for 4.5 ps, cooled it to 1400 K in 9 ps and then to 100 K, and relaxed it. r²SCAN at 500 eV (PAW, Γ point, dipole correction) then relaxed it for up to 12 steps, towards 0.12 eV/Å. Atoms tagged 0 stayed where the potentials put them, and those tagged 2 moved as one body. The undoped stacks' and crystalline oxides' values were calculated beforehand in the DFT code, with the same PAW files. A threshold shift is the vacuum step of a blank, which is the same stack with a layer of HfO₂, less this stack's.", "check_against_measurements": "This method missed its check: for six elements, differences between mean shifts were 0.32 V off, where 0.25 was allowed and predicting no change gives 0.44. That supports a large change's direction, and not its size. The other quantities are unchecked. No measured shift was compared for Li.", "limits": "There is no silicon channel, gate metal or fixed charge, and the layer was put at the interface by hand. The potentials have no explicit long-range electrostatics. PET-MAD's energies favour large dipoles more than r²SCAN's do, so it probably exaggerates differences between layers. The slab's free faces can set its gap. The melt's height is fixed by an assumed volume for each oxide, which the added thickness mostly repeats.", "note": "This is one small glass. Its step scatters from glass to glass by 0.6 to 1.2 V, depending on the layer, so only the mean of many is a prediction. A state's shares are as the DFT code divides it among the atoms, and another division would give other shares.", "zero_of_the_shifts": "The blank only adds HfO₂ to HfO₂, which should shift nothing, yet its vacuum step lies 0.26 ± 0.05 V from that of the stack with no layer, for an unknown cause. So the zero of these shifts is unsure by about that much, and those from the blank were mostly more negative than the measured ones.", "threshold_shift_of_all_cells_V": {"mean": -0.989, "standard_error": 0.079, "cells": 128, "mean_from_the_stack_with_no_layer": -0.724}, "r2SCAN": {"vacuum_step_hafnia_less_silica_eV": -0.398, "slab_gap_eV": 4.151, "highest_filled_state_shares": {"Si": 0.0, "O": 0.95, "Hf": 0.04, "La": 0.0, "Li": 0.01}, "lowest_empty_state_shares": {"Si": 0.22, "O": 0.57, "Hf": 0.0, "La": 0.18, "Li": 0.02}, "threshold_shift_V": -1.624, "largest_force_left_eV_per_angstrom": 0.049, "dopants": {"La": {"effective_coordination_number": 4.66, "oxygen_bond_angstrom": 2.382, "share_of_its_oxygens_on_Si": 0.65, "share_of_its_oxygens_on_Hf": 0.35}, "Li": {"effective_coordination_number": 3.4, "oxygen_bond_angstrom": 1.968, "share_of_its_oxygens_on_Si": 0.75, "share_of_its_oxygens_on_Hf": 0.44}}, "Si_O_Si_bridges": 38, "oxygens_on_one_Si": 20, "O_O_bonds": 0}, "structure_from_the_learned_potentials": {"cell_angstrom": [10.5, 10.5, 29.0], "elements": "Si O Si O Si O Si Si O O O Si O Si O O O Si O O O O Si O Si O O O O Si O O O O O O Si Si Si Si Si O O O O O Si O O O O O O O O O Si O O O Si Si O O O Si O Si O O Si Si O O Hf Hf O O Hf O Hf O O O O Hf Hf O Hf O Hf O O Hf O O O O O Hf O Hf O O O O Hf O O O O Hf O O Hf O O Hf Hf O O Hf O Hf Hf O Hf O O O Hf O O O Hf O O O O O O Hf Hf O La La O O O O La Li Li Li O O O O Li La", "tags": "0101000011111101111111011001100100101110100001111000001000010100110100101212211221211221122211122111212111112212111122111222121212212212221212221111111111111111", "positions_angstrom": [[3.743, 9.258, 7.556], [8.097, 7.977, 15.949], [0.996, 9.025, 6.715], [5.68, 2.035, 11.436], [5.669, 6.847, 7.722], [3.729, 0.395, 7.77], [1.188, 6.043, 6.395], [9.689, 3.949, 6.164], [9.348, 6.139, 12.913], [1.426, 9.649, 10.925], [5.956, 5.108, 13.674], [8.63, 0.35, 9.313], [8.384, 5.18, 15.626], [2.558, 3.818, 12.36], [6.398, 7.084, 9.147], [3.936, 7.274, 11.631], [5.502, 8.956, 15.975], [8.048, 6.478, 16.478], [0.21, 4.434, 10.108], [8.967, 0.678, 10.835], [1.593, 7.191, 10.306], [1.207, 2.999, 12.611], [3.985, 4.706, 6.517], [9.041, 10.432, 14.561], [1.335, 2.624, 15.972], [5.349, 4.508, 5.591], [6.988, 3.467, 7.424], [7.992, 7.5, 11.061], [3.522, 4.091, 13.611], [10.188, 5.199, 8.83], [9.614, 4.097, 7.791], [2.676, 2.124, 15.323], [8.946, 6.193, 9.114], [3.477, 3.138, 6.755], [2.127, 5.338, 11.888], [4.702, 2.614, 8.837], [4.961, 4.1, 14.377], [2.409, 6.919, 11.754], [4.896, 3.087, 10.427], [4.295, 1.884, 7.452], [0.068, 10.26, 15.06], [2.595, 9.152, 6.407], [4.532, 5.652, 7.767], [8.241, 4.316, 5.458], [0.747, 9.041, 8.325], [3.345, 3.236, 11.027], [0.887, 9.192, 12.447], [8.383, 9.142, 9.036], [9.819, 8.797, 12.299], [8.18, 1.117, 6.42], [0.695, 7.567, 6.048], [9.844, 1.242, 8.43], [0.072, 10.287, 6.226], [0.232, 5.026, 5.578], [7.91, 2.525, 13.006], [2.716, 5.594, 5.992], [6.854, 4.629, 6.273], [5.634, 1.477, 6.64], [7.288, 1.22, 8.831], [5.621, 4.494, 10.49], [9.772, 1.103, 6.778], [8.766, 7.551, 12.557], [5.046, 8.304, 7.22], [3.22, 8.6, 8.949], [7.509, 8.184, 13.359], [8.023, 7.544, 9.46], [6.85, 6.189, 6.783], [1.722, 8.673, 9.618], [0.929, 5.877, 8.006], [10.278, 2.436, 5.98], [6.434, 1.815, 12.884], [7.044, 1.832, 7.335], [4.903, 4.302, 15.958], [3.033, 3.002, 21.529], [7.982, 3.025, 19.334], [1.784, 6.494, 23.115], [5.887, 4.749, 23.539], [1.638, 1.297, 19.737], [2.893, 10.008, 19.445], [0.638, 4.745, 23.542], [1.785, 2.996, 23.115], [7.031, 1.197, 19.338], [8.282, 2.996, 21.529], [5.537, 2.527, 14.12], [0.275, 1.263, 15.919], [9.696, 8.244, 22.011], [7.034, 2.997, 23.116], [4.157, 6.497, 17.851], [2.925, 2.907, 19.423], [0.64, 8.245, 23.536], [4.447, 8.248, 22.011], [5.561, 9.998, 21.726], [4.185, 8.219, 19.813], [5.357, 4.588, 17.942], [1.681, 8.238, 19.512], [0.639, 1.247, 23.538], [8.281, 6.5, 21.529], [6.936, 3.326, 17.588], [4.322, 2.755, 17.988], [5.267, 8.212, 17.851], [3.08, 4.75, 23.487], [8.008, 6.484, 19.423], [0.31, 6.493, 21.726], [0.367, 8.956, 15.944], [4.087, 1.217, 20.022], [6.909, 8.397, 19.061], [8.103, 10.034, 19.469], [9.401, 10.07, 17.963], [0.312, 2.997, 21.725], [3.031, 9.996, 21.528], [9.46, 1.256, 19.931], [9.697, 4.745, 22.012], [1.526, 2.786, 17.647], [9.436, 4.834, 19.721], [0.218, 1.169, 18.334], [1.65, 4.636, 19.417], [8.331, 1.25, 23.487], [1.783, 9.995, 23.112], [0.292, 8.381, 17.961], [1.254, 6.498, 17.764], [4.336, 10.072, 17.991], [9.697, 1.247, 22.011], [5.889, 1.247, 23.541], [7.033, 6.497, 23.114], [0.238, 4.726, 18.007], [3.081, 8.247, 23.486], [2.763, 6.484, 19.344], [3.081, 1.248, 23.48], [9.47, 2.902, 17.902], [8.328, 4.748, 23.484], [4.447, 4.748, 22.012], [6.868, 0.818, 16.006], [8.332, 8.247, 23.487], [8.281, 9.998, 21.53], [7.196, 9.521, 14.956], [5.56, 2.997, 21.727], [3.032, 6.497, 21.529], [5.89, 8.25, 23.538], [4.155, 4.707, 19.778], [0.308, 9.996, 21.725], [6.85, 4.812, 19.586], [4.449, 1.247, 22.01], [7.035, 9.997, 23.116], [5.56, 6.499, 21.724], [9.762, 2.855, 11.562], [8.161, 2.724, 15.702], [9.418, 8.173, 19.806], [1.688, 7.846, 12.867], [6.547, 0.251, 13.276], [6.715, 6.347, 17.476], [4.562, 1.032, 16.044], [2.013, 5.065, 9.932], [8.407, 10.29, 12.484], [9.938, 5.398, 14.503], [1.49, 10.099, 17.928], [0.446, 3.982, 15.784], [9.235, 6.463, 17.71], [0.988, 10.28, 13.653], [5.345, 1.272, 18.802], [5.927, 6.294, 11.828]]}, "structure_after_r2SCAN": {"cell_angstrom": [10.5, 10.5, 29.0], "elements": "Si O Si O Si O Si Si O O O Si O Si O O O Si O O O O Si O Si O O O O Si O O O O O O Si Si Si Si Si O O O O O Si O O O O O O O O O Si O O O Si Si O O O Si O Si O O Si Si O O Hf Hf O O Hf O Hf O O O O Hf Hf O Hf O Hf O O Hf O O O O O Hf O Hf O O O O Hf O O O O Hf O O Hf O O Hf Hf O O Hf O Hf Hf O Hf O O O Hf O O O Hf O O O O O O Hf Hf O La La O O O O La Li Li Li O O O O Li La", "tags": "0101000011111101111111011001100100101110100001111000001000010100110100101212211221211221122211122111212111112212111122111222121212212212221212221111111111111111", "positions_angstrom": [[3.743, 9.258, 7.556], [8.039, 7.801, 15.845], [0.996, 9.025, 6.715], [5.516, 1.976, 11.428], [5.669, 6.847, 7.722], [3.729, 0.395, 7.77], [1.188, 6.043, 6.395], [9.689, 3.949, 6.164], [9.36, 6.062, 12.814], [1.414, 9.634, 10.893], [5.921, 4.981, 13.554], [8.627, 0.328, 9.291], [8.301, 4.997, 15.428], [2.473, 3.777, 12.29], [6.398, 7.084, 9.147], [3.882, 7.211, 11.57], [5.405, 8.711, 15.774], [7.964, 6.275, 16.309], [0.213, 4.412, 10.088], [8.954, 0.631, 10.813], [1.553, 7.169, 10.277], [1.136, 2.93, 12.52], [3.985, 4.706, 6.517], [8.937, 10.334, 14.462], [1.259, 2.461, 15.811], [5.349, 4.508, 5.591], [6.988, 3.467, 7.424], [7.979, 7.48, 11.016], [3.486, 3.949, 13.504], [10.188, 5.199, 8.83], [9.614, 4.097, 7.791], [2.585, 1.952, 15.143], [8.946, 6.193, 9.114], [3.477, 3.138, 6.755], [2.031, 5.315, 11.912], [4.702, 2.614, 8.837], [4.913, 3.998, 14.276], [2.355, 6.878, 11.727], [4.841, 3.095, 10.417], [4.295, 1.884, 7.452], [-0.033, 10.136, 14.945], [2.595, 9.152, 6.407], [4.532, 5.652, 7.767], [8.241, 4.316, 5.458], [0.747, 9.041, 8.325], [3.253, 3.312, 10.899], [0.851, 9.155, 12.387], [8.375, 9.131, 8.985], [9.791, 8.739, 12.242], [8.18, 1.117, 6.42], [0.695, 7.567, 6.048], [9.844, 1.242, 8.43], [0.072, 10.287, 6.226], [0.232, 5.026, 5.578], [7.829, 2.352, 12.905], [2.716, 5.594, 5.992], [6.854, 4.629, 6.273], [5.634, 1.477, 6.64], [7.288, 1.22, 8.831], [5.646, 4.456, 10.499], [9.772, 1.103, 6.778], [8.768, 7.476, 12.491], [5.046, 8.304, 7.22], [3.22, 8.6, 8.949], [7.474, 8.053, 13.279], [8.021, 7.542, 9.431], [6.85, 6.189, 6.783], [1.72, 8.651, 9.608], [0.929, 5.877, 8.006], [10.278, 2.436, 5.98], [6.328, 1.692, 12.824], [7.044, 1.832, 7.335], [4.775, 4.281, 15.827], [2.927, 2.786, 21.324], [7.883, 2.826, 19.149], [1.678, 6.278, 22.91], [5.781, 4.533, 23.334], [1.547, 1.097, 19.546], [2.798, 9.805, 19.246], [0.531, 4.529, 23.337], [1.678, 2.78, 22.91], [6.929, 1.001, 19.142], [8.176, 2.78, 21.324], [5.518, 2.427, 14.102], [0.192, 1.104, 15.805], [9.59, 8.028, 21.806], [6.928, 2.781, 22.911], [4.055, 6.301, 17.681], [2.847, 2.697, 19.216], [0.534, 8.029, 23.331], [4.34, 8.032, 21.806], [5.455, 9.782, 21.521], [4.083, 8.017, 19.615], [5.259, 4.392, 17.778], [1.573, 8.036, 19.321], [0.533, 1.031, 23.333], [8.175, 6.284, 21.324], [6.851, 3.152, 17.4], [4.241, 2.545, 17.767], [5.166, 7.994, 17.671], [2.974, 4.534, 23.282], [7.906, 6.281, 19.238], [0.204, 6.277, 21.521], [0.275, 8.791, 15.751], [4.005, 1.006, 19.804], [6.806, 8.2, 18.872], [7.998, 9.839, 19.268], [9.305, 9.878, 17.766], [0.206, 2.781, 21.52], [2.924, 9.78, 21.323], [9.358, 1.039, 19.735], [9.591, 4.529, 21.807], [1.443, 2.611, 17.475], [9.34, 4.627, 19.536], [0.129, 0.972, 18.156], [1.556, 4.437, 19.237], [8.225, 1.034, 23.282], [1.677, 9.779, 22.908], [0.191, 8.185, 17.778], [1.155, 6.299, 17.57], [4.235, 9.85, 17.783], [9.591, 1.031, 21.806], [5.782, 1.031, 23.336], [6.926, 6.281, 22.909], [0.146, 4.529, 17.842], [2.975, 8.031, 23.281], [2.65, 6.282, 19.149], [2.975, 1.032, 23.276], [9.38, 2.699, 17.73], [8.222, 4.532, 23.279], [4.34, 4.532, 21.807], [6.741, 0.596, 15.934], [8.226, 8.031, 23.282], [8.175, 9.782, 21.325], [7.118, 9.338, 14.882], [5.454, 2.781, 21.522], [2.925, 6.281, 21.324], [5.783, 8.034, 23.333], [4.055, 4.491, 19.583], [0.202, 9.78, 21.52], [6.753, 4.614, 19.42], [4.343, 1.031, 21.805], [6.929, 9.781, 22.911], [5.454, 6.283, 21.519], [9.666, 2.851, 11.495], [8.075, 2.512, 15.566], [9.319, 7.969, 19.6], [1.668, 7.834, 12.837], [6.41, 0.123, 13.201], [6.627, 6.15, 17.296], [4.428, 0.75, 15.825], [2.037, 4.928, 9.946], [8.367, 10.281, 12.468], [9.911, 5.238, 14.396], [1.397, 9.893, 17.74], [0.36, 3.8, 15.6], [9.141, 6.233, 17.534], [0.908, 10.259, 13.568], [5.251, 1.049, 18.562], [5.899, 6.31, 11.822]]}, "run_times": ["melt and quench of 2 cells with the learned potential PET-MAD, 64 runs (160 atoms): 3,018 to 5,734 s each on 4 vCPUs (AMD EPYC, Intel Xeon).", "r²SCAN relaxation, 128 runs (160 atoms): 147 to 932 s each on 16 vCPUs (AMD EPYC, Intel Xeon).", "HSE06 single point, 4 runs (160 atoms): 391 to 880 s each on 16 vCPUs (AMD EPYC, Intel Xeon)."]}